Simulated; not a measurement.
{"formula": "W5B21", "space_group": "P6_3/m", "property": "the elastic constants, and the bulk, shear and Young's moduli", "method": {"name": "small strains, starting from the crystal as relaxed in optB86b-vdW", "program": "VASP 6.6.1", "run_in": "optB86b-vdW", "as_run": ["VASP strained the relaxed crystal, in optB86b-vdW."], "by_quantity": ["elastic constant C₁₁, elastic constant C₁₂, elastic constant C₁₃, elastic constant C₃₃, elastic constant C₄₄, elastic constant C₆₆: optB86b-vdW; in the model cell's axes, which needn't be the real crystal's"], "in_general": "The cell is strained slightly along each independent direction, its atoms are relaxed, and the elastic constants are read from the stresses, in the ground state's own method and magnetic order. The moduli are Hill's means for a dense polycrystal at 0 K. They say how a perfect crystal gives at first, and nothing of when it yields or breaks. Our DFT code, VASP or ABINIT gives the forces and stresses, and our own scripts fit the constants to them. Outside our DFT code they also relax the atoms, and they correct VASP's stress for its cutoff.", "caveats": ["The compound usually called WB₄ is really about WB₄.₂, with triangles of B in place of a third of the W on one site, at random. This is an ordered model of it. Stoichiometric WB₄, made under high pressure, is calculated apart."]}, "notes": ["VASP strained the relaxed crystal, in optB86b-vdW."], "structure": {"cell": {"a": 8.99, "c": 6.359}, "sites": [["W", "2a", 0, 0, 0.25], ["W", "2c", "1/3", "2/3", 0.25], ["W", "6h", -0.0014, 0.3351, 0.25], ["B", "6h", 0.5474, 0.3363, 0.25], ["B", "12i", 0.1109, 0.2226, 0.002], ["B", "12i", 0.1108, 0.5539, -0.005], ["B", "12i", 0.2197, 0.4437, -0.0036]], "relaxed_in": "optB86b-vdW", "starting_structure": "a guess, made by ordering the partly filled sites of the structure that Lech et al. measured in 2015"}, "values": {"bulk_modulus_in_GPa": 285, "shear_modulus_in_GPa": 241, "Young's_modulus_in_GPa": 563}, "notes_on_the_results": {"notes": ["Elastic constants in GPa (atoms relaxed under strains of about 2%, x along a and y in the plane of a and b): C₁₁ = 608, C₁₂ = 111, C₁₃ = 149, C₃₃ = 530, C₄₄ = 258.", "A polycrystal, by Hill's mean: bulk modulus 285 GPa, shear modulus 241 GPa, Young's modulus 563 GPa, Poisson's ratio 0.17."]}, "run_times": {"this_calculation": ["The learned potential PET-OMat, finite-difference Hessian to precondition DFT's relaxation, 4 runs (52 atoms): 12 to 28 s each on 4 vCPUs (AMD EPYC), summing to 79 s.", "VASP, optB86b-vdW relaxation in a fixed cell for the elastic constants, 4 runs (52 atoms, 441 k-points): from 33 min (4 steps) to 3.8 h (7 steps) on 32 vCPUs, summing to 8.7 h.", "Together these used 277 vCPU-hours."]}}